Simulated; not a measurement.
{"reaction": "[Fe(C₂H₃O₂)(H₂O)₅]⁺ ⇌ [Fe(C₂H₃O₂)(OH)(H₂O)₄] + H⁺", "what": "Loss of a proton from Fe(II) with 1 × acetate, at a net charge of +1", "ligand": {"name": "acetate", "as_a_neutral_molecule": "C₂H₄O₂", "SMILES_without_its_movable_protons,_and_with_its_donors_numbered": "[O-:1]C(C)=[O:2]"}, "about": "An equilibrium in water at 25 °C and infinite dilution, of the sort that decides what wet etches, cleans and polishes dissolve and keep in solution. A complex here has one central atom, and is given in its lowest form found, with whatever number of bound waters that has. Ions and ligands are crossed to fill series, so many of these species would really precipitate, polymerise or react further, or form too slowly to be seen, and none of that is considered.", "series": ["Loss of a proton from M(II) with 1 × acetate, at a net charge of +1", "Loss of a proton from Fe(II) with 1 × L, at a net charge of +1", "Loss of a proton from Fe(II) with n × acetate, at a net charge of +2 − n", "Loss of a proton from Fe(II) with 1 × acetate, at a net charge of q"], "method": {"solvent": "There are two models of the water, both inside a continuum. The fuller one gives each solute 12 explicit outer waters, beyond any that are bound to its centre. The other has no outer waters. The continuum has no hydrogen bonds, and hydrates small or highly charged ions too weakly, so without outer waters a reaction that neutralises charge is often too favourable by many powers of ten.", "structures": "The learned potential OrbMol-v2, with a cheap continuum and corrections from DFT, searched the number of bound waters, the donors, the protons' places, the shape and the conformation. The lowest forms were then relaxed in B3LYP-D4 by PySCF, in C-PCM water with SMD's radii, with def2-SVP on H to F, def2-TZVP on heavier atoms (less the main groups' f functions), and diffuse functions on N, chalcogens and halogens. They were ranked by their free energy in ωB97M-V, the main method, less 8 kJ/mol for each bound water, which is our estimate of its gain from outer waters. The lowest was given outer waters, as were any close second and any likely form with one or two more bound waters, which may last only among outer ones. The lowest of those was then taken, by that method and the potential's vibrations, or by DFT's own where those were in doubt. It's used in every method. The model with no outer waters uses the form from which that cluster was begun, which needn't be its own lowest. Except under its clusters, a species is described below as it is with no outer waters.", "outer_waters": "The learned potential searched about 250 arrangements of the outer waters on that form, and B3LYP-D4 relaxed the whole of the likeliest cluster in which the solute keeps its protons and ligands. Its vibrations are from one-sided differences of DFT's forces, less the potential's estimate of their anharmonic error. A solute X has the chemical potential of X(H₂O)₁₂, less that of (H₂O)₁₂ at a twelfth of the liquid's concentration. One minimum so stands for the liquid's many arrangements. Bound waters may come off as it relaxes, which leaves more than 12 outer ones, and those further ones are subtracted at water's own chemical potential. The solute's conformation isn't searched again among the waters, so it may keep an inner hydrogen bond that they would really open. A free ligand, or an ion with only water's ligands, usually has the mean of two or three independent searches. Any CCSD(T) value with outer waters is ωB97M-V's, plus what CCSD(T) changes in the reaction without them, in which each proton is for this counted as H₃O⁺ less H₂O. There is none if a species has another form among the waters.", "free_energies": "All methods share the terms for nuclear motion: a rigid rotor with B3LYP-D4's unscaled harmonic vibrations, from differences of its forces, with Grimme's free-rotor entropy for modes under about 100 cm⁻¹. Small imaginary wavenumbers, which waters' nearly free turns often give, count as real. The terms include the spin's multiplicity and the symmetry number, which for a complex and its clusters is that of its donors on the nearest ideal polyhedron, halved if it's chiral and its ligand isn't. A linear complex has the whole molecule's, if that is larger. Other forms, conformers and orbital degeneracy aren't counted. Solutes are at 1 mol/L, and water is the pure liquid.", "energies": "Final energies are single points by PySCF, in the def2-TZVPD basis with density fitting, in SMD's continuum of water at 25 °C, with SMD18's radii for Br and I and at least 2 Å for each metal. Elements past Kr have def2's scalar-relativistic core potentials, and there is no other relativity, no spin–orbit coupling and no counterpoise correction. The second continuum is C-PCM, with 1.2 times the van der Waals radii (1.32 Å for H, and at least 2.4 Å for metals) and no surface tensions. The values in a vacuum are on the same structures. There most ions with two or more negative charges don't bind their last electrons, which only the basis holds in. Open shells are unrestricted. Several fillings of the centre's open shell were tried where its levels lie close.", "water": "With outer waters, a water molecule's chemical potential is the step from (H₂O)₁₂ to (H₂O)₁₃, by the means of about 16 searches of each. Without them, it's that of one molecule in the continuum, at 55.34 mol/L.", "protons": "With outer waters, the proton's chemical potential is calculated, as the step from (H₂O)₁₂ to H⁺(H₂O)₁₂. Without them it isn't calculated: its hydration free energy is −1112.5 kJ/mol, which Tissandier and colleagues derived from measurements (as given by Kelly, Cramer and Truhlar, J. Phys. Chem. B 111, 408).", "properties": "Charges, spins and Wiberg's bond orders are of ωB97M-V's orbitals in SMD, in intrinsic atomic orbitals that are built on the free atoms' Hartree–Fock orbitals. The frontier levels are that calculation's too, where the lowest empty one is often a diffuse state, and the dipole is about the centre of mass.", "tests": "Of 464 species that were searched again with twice the starts, 13 came out over 14 kJ/mol lower with outer waters, which is 2.5 powers of ten in a constant, and 13 as much higher. The largest fall was 25 kJ/mol. Of 925 searches of outer waters on ions that had several, 1 ended over 25 kJ/mol above their middle one, or the lower of two. Such a stray is left out, but wouldn't be noticed in a complex with a ligand, which nearly always has only one. In 189 reactions with no outer waters, ωB97M-V/def2-QZVPPD was 2.9 kJ/mol from the main method on average (4.2% of their free energies' mean size). In 189 reactions with no outer waters, ωB97M-V by Psi4 was 0.9 kJ/mol from the main method on average (1.3% of their free energies' mean size).", "runs": "The runs below include those on rival forms, whose warnings needn't apply to the forms that are used."}, "doubts": ["Some of these results are doubtful; see the notes after them."], "results": [{"model": "with 12 outer waters", "equation": "[Fe(C₂H₃O₂)(H₂O)₅]⁺ ⇌ [Fe(C₂H₃O₂)(OH)(H₂O)₄] + H⁺", "known_error": "Against 183 pKa values of complexes and oxoacids that were measured, or follow from measured constants, ωB97M-V's values with 12 outer waters were 1.6 powers of ten off on average (26% of their mean size), with a mean error of −0.3. The other methods' average misses were: PBE0-D3(BJ) 2.2, r²SCAN-D4 2.6, CCSD(T) 2.1 (on 81). Between like-charged cases that differ only in the ion or the ligand, the 1548 changes were off by 55% of their measured mean size, and 90% of the 1221 of a power of ten or more had the right sign. Within one oxidation state, the 563 changes were off by 80% of their measured mean size, and 85% of the 362 of a power of ten or more had the right sign. The check of ωB97M-V, whose marks were 2 powers of ten, 50% and 85%, was missed. For the 50 with this case's charges, the mean error was −0.1, with a standard deviation of 2.5. Too few have this ion or this ligand to give an error for those.", "scatter": "Independent searches of one solute's outer waters scatter by about 6 kJ/mol, which here is a standard deviation of about 1.4 in the value.", "pKa": {"ωB97M-V": 9.1, "PBE0-D3(BJ)": 8.1, "r²SCAN-D4": 6.9}, "agreement": "The 3 methods agree in sign, and span 2.2, or 24% of ωB97M-V's value. They share the structures and the model of the water, whose errors aren't in that spread."}, {"model": "with no outer waters", "equation": "[Fe(C₂H₃O₂)(H₂O)₅]⁺ ⇌ [Fe(C₂H₃O₂)(OH)(H₂O)₄] + H⁺", "known_error": "Against 184 pKa values of complexes and oxoacids that were measured, or follow from measured constants, ωB97M-V's values with no outer waters were 3.7 powers of ten off on average (61% of their mean size), with a mean error of −1.6. The other methods' average misses were: PBE0-D3(BJ) 3.7, r²SCAN-D4 3.6, LC-ωPBE-D3(BJ) 3.8, CCSD(T) 4.3 (on 98). Between like-charged cases that differ only in the ion or the ligand, the 1583 changes were off by 91% of their measured mean size, and 87% of the 1256 of a power of ten or more had the right sign. Within one oxidation state, the 564 changes were off by 118% of their measured mean size, and 85% of the 363 of a power of ten or more had the right sign. The check of ωB97M-V, whose marks were 2 powers of ten, 50% and 85%, was missed. For the 50 with this case's charges, the mean error was −2.6, with a standard deviation of 3.1. Too few have this ion or this ligand to give an error for those.", "pKa": {"ωB97M-V": 8.8, "PBE0-D3(BJ)": 11.5, "r²SCAN-D4": 9.6, "LC-ωPBE-D3(BJ)": 11.6}, "agreement": "The 4 methods agree in sign, and span 2.8, or 32% of ωB97M-V's value. They share the structures and the model of the water, whose errors aren't in that spread.", "in_another_continuum": {"ωB97M-V in C-PCM": 8.9}}], "free_energy's_parts_kJ_per_mol": {"ωB97M-V energy in a vacuum": 1000.3, "ωB97M-V SMD solvation": 218.1, "the protons' cited hydration": -1112.5, "B3LYP-D4 nuclear motion, with spin and symmetry": -55.8, "total with no outer waters": 50.0, "ωB97M-V change to the model with outer waters": 2.2, "total with 12 outer waters": 52.2}, "species": [{"species": "[Fe(C₂H₃O₂)(H₂O)₅]⁺", "spin": "quintet", "spins_tried": ["quintet"], "ωB97M-V_⟨S²⟩": 6.006, "coordination_number": 6, "shape": "octahedral", "opposite_each_other": ["H₂O and H₂O", "H₂O and H₂O", "H₂O and carboxyl O of C₂H₃O₂"], "bonds_to_the_centre": [{"donor": "carboxyl O of C₂H₃O₂", "B3LYP-D4_lengths_Å": [2.043], "ωB97M-V_bond_orders": [0.24]}, {"donor": "H₂O", "B3LYP-D4_lengths_Å": [2.178, 2.178, 2.18, 2.181, 2.193], "ωB97M-V_bond_orders": [0.15, 0.15, 0.15, 0.15, 0.15]}], "ωB97M-V_charges_e": {"Fe": 1.43, "C₂H₃O₂": -0.74, "H₂O, on average": 0.06}, "ωB97M-V_spin_on_the_centre": 3.79, "most_positive_proton": {"on": "O", "ωB97M-V_charge_e": 0.433, "B3LYP-D4_bond_length_Å": 0.971}, "ωB97M-V_levels_eV": {"highest filled": -8.648, "lowest empty": 0.435}, "ωB97M-V_dipole_D": 16.2, "ωB97M-V_SMD_solvation_energy_kJ_per_mol": -385.2, "B3LYP-D4_zero_point_energy_kJ_per_mol": 450.4, "symmetry_number": 4, "searched": {"relaxations by the learned potential": 528, "constitutions ranked by DFT": 47, "forms that DFT began to relax": 10}, "other_forms": [{"form": "[Fe(C₂H₃O₂)(H₂O)₄]⁺", "spin": "quintet", "shape": "octahedral", "donors": {"carboxyl O of C₂H₃O₂": 2, "H₂O": 4}, "free_energy_above_it_with_no_outer_waters_kJ_per_mol": {"ωB97M-V": -1.4, "PBE0-D3(BJ)": 0.8, "r²SCAN-D4": 2.2, "LC-ωPBE-D3(BJ)": -4.0}}], "B3LYP-D4_harmonic_wavenumbers_cm⁻¹": "67i 32 44 62 70 77 92 97 100 117 121 133 136 151 160 164 198 233 242 282 290 300 307 328 330 347 388 436 485 506 514 515 528 572 620 658 912 993 1024 1047 1341 1405 1426 1440 1558 1574 1575 1576 1582 1605 3044 3063 3124 3162 3750 3756 3756 3758 3800 3825 3831 3833 3834", "B3LYP-D4_atoms_Å": "Fe 0.000 0.000 0.000; O 1.958 -0.388 -0.432; C 3.042 0.109 0.038; C 4.332 -0.477 -0.490; O 3.072 1.033 0.888; H 5.208 -0.011 -0.024; H 4.343 -1.562 -0.305; H 4.373 -0.333 -1.582; O -0.270 1.217 -1.788; O -2.093 0.414 0.451; O -0.619 -1.741 -1.153; O 0.565 1.739 1.210; O 0.014 -1.204 1.814; H -0.949 0.944 -2.427; H -0.400 2.171 -1.664; H -2.448 1.218 0.038; H -2.308 0.493 1.395; H -1.318 -1.603 -1.812; H -0.889 -2.529 -0.654; H 0.399 2.590 0.775; H 1.561 1.609 1.183; H -0.599 -1.954 1.874; H -0.071 -0.731 2.657", "forms_compared_with_outer_waters": {"about": "Each is from its own search, and as DFT left it. Their free energies are by ωB97M-V and the learned potential's vibrations, and are unsure by about 10 kJ/mol. ", "forms": [{"form": "[Fe(C₂H₃O₂)(H₂O)₅]⁺", "spin": "quintet", "shape": "octahedral", "donors": {"carboxyl O of C₂H₃O₂": 1, "H₂O": 5}, "free_energy_kJ_per_mol": 0}, {"form": "[Fe(C₂H₃O₂)(H₂O)₄]⁺", "spin": "quintet", "shape": "octahedral", "donors": {"carboxyl O of C₂H₃O₂": 2, "H₂O": 4}, "free_energy_kJ_per_mol": 3}]}, "its_clusters_with_outer_waters": [{"hydrogen_bonds_given_to_the_outer_waters": 9, "hydrogen_bonds_taken_from_them": 5, "ωB97M-V_charge_on_them_e": 0.31, "B3LYP-D4_bonds_to_the_centre_Å": {"carboxyl O of C₂H₃O₂": [2.082], "H₂O": [2.157, 2.166, 2.19, 2.215, 2.239]}, "ωB97M-V_chemical_potential_less_that_with_no_outer_waters_kJ_per_mol": -16.1}], "the_first_cluster's_B3LYP-D4_atoms_Å": "Fe 0.000 0.000 0.000; O 2.063 -0.247 -0.129; C 3.067 0.455 0.243; C 4.430 -0.052 -0.161; O 2.958 1.521 0.901; H 5.230 0.593 0.223; H 4.566 -1.079 0.212; H 4.484 -0.095 -1.260; O -0.005 0.846 -2.047; O -2.088 0.541 -0.024; O -0.502 -1.943 -0.875; O 0.358 1.906 1.119; O -0.150 -1.026 1.901; H -0.350 0.146 -2.662; H -0.654 1.588 -2.087; H -2.203 1.382 -0.519; H -2.551 0.658 0.842; H -0.852 -1.866 -1.792; H -1.148 -2.428 -0.313; H 0.141 2.745 0.650; H 1.357 1.875 1.143; H -0.796 -1.768 1.841; H -0.434 -0.440 2.634; O 2.154 -2.595 -1.546; H 1.206 -2.707 -1.326; H 2.343 -1.745 -1.086; O -0.812 -1.279 -3.484; H 0.038 -1.586 -3.885; H -1.492 -1.266 -4.197; O 2.644 3.677 -1.016; H 2.871 3.085 -0.272; H 2.588 3.058 -1.785; O 1.744 -1.977 -4.183; H 1.898 -2.776 -4.709; H 1.979 -2.230 -3.253; O 0.084 4.222 -0.356; H 0.020 5.085 0.080; H 1.033 4.122 -0.649; O -4.252 -1.801 2.029; H -4.923 -1.720 1.334; H -3.954 -0.878 2.206; O 2.397 1.769 -2.981; H 1.523 1.409 -2.692; H 2.254 2.089 -3.883; O -1.958 -2.967 1.201; H -2.844 -2.607 1.473; H -1.935 -3.887 1.501; O -1.846 2.805 -1.607; H -2.390 3.284 -2.249; H -1.226 3.463 -1.207; O -0.826 1.175 3.433; H -0.350 1.620 2.686; H -0.490 1.559 4.256; O -2.729 -1.223 -5.468; H -3.490 -1.795 -5.282; H -3.113 -0.339 -5.582; O -3.285 0.754 2.416; H -3.898 1.489 2.566; H -2.469 0.962 2.938"}, {"species": "[Fe(C₂H₃O₂)(OH)(H₂O)₄]", "spin": "quintet", "spins_tried": ["quintet"], "ωB97M-V_⟨S²⟩": 6.006, "coordination_number": 6, "shape": "octahedral", "opposite_each_other": ["H₂O and H₂O", "H₂O and H₂O", "OH and carboxyl O of C₂H₃O₂"], "bonds_to_the_centre": [{"donor": "carboxyl O of C₂H₃O₂", "B3LYP-D4_lengths_Å": [2.098], "ωB97M-V_bond_orders": [0.19]}, {"donor": "OH", "B3LYP-D4_lengths_Å": [1.955], "ωB97M-V_bond_orders": [0.35]}, {"donor": "H₂O", "B3LYP-D4_lengths_Å": [2.246, 2.253, 2.267, 2.299], "ωB97M-V_bond_orders": [0.13, 0.12, 0.12, 0.11]}], "ωB97M-V_charges_e": {"Fe": 1.39, "C₂H₃O₂": -0.77, "OH": -0.79, "H₂O, on average": 0.04}, "ωB97M-V_spin_on_the_centre": 3.77, "most_positive_proton": {"on": "O", "ωB97M-V_charge_e": 0.426, "B3LYP-D4_bond_length_Å": 0.97}, "ωB97M-V_levels_eV": {"highest filled": -8.081, "lowest empty": 0.573}, "ωB97M-V_dipole_D": 9.03, "ωB97M-V_SMD_solvation_energy_kJ_per_mol": -167.1, "B3LYP-D4_zero_point_energy_kJ_per_mol": 414.9, "symmetry_number": 4, "searched": {"relaxations by the learned potential": 176, "constitutions ranked by DFT": 15, "forms that DFT began to relax": 9}, "other_forms": [{"form": "[Fe(C₂H₃O₂)(OH)(H₂O)₃]", "spin": "quintet", "shape": "trigonal bipyramidal", "donors": {"carboxyl O of C₂H₃O₂": 1, "H₂O": 3, "OH": 1}, "free_energy_above_it_with_no_outer_waters_kJ_per_mol": {"ωB97M-V": -3.0, "PBE0-D3(BJ)": -8.0, "r²SCAN-D4": -3.8, "LC-ωPBE-D3(BJ)": -9.1}}, {"form": "[Fe(C₂H₃O₂)(OH)(H₂O)₂]", "spin": "quintet", "shape": "trigonal bipyramidal", "donors": {"carboxyl O of C₂H₃O₂": 2, "H₂O": 2, "OH": 1}, "free_energy_above_it_with_no_outer_waters_kJ_per_mol": {"ωB97M-V": -7.0, "PBE0-D3(BJ)": -10.2, "r²SCAN-D4": -4.5, "LC-ωPBE-D3(BJ)": -16.1}}], "B3LYP-D4_harmonic_wavenumbers_cm⁻¹": "63i 45i 21i 24 50 57 77 81 89 92 115 131 135 147 156 167 177 203 235 242 264 275 359 362 365 412 444 457 461 476 504 541 566 620 656 910 994 1023 1045 1341 1403 1426 1451 1552 1577 1583 1586 1606 3042 3079 3123 3159 3757 3758 3760 3807 3820 3833 3833 3836", "B3LYP-D4_atoms_Å": "Fe 0.000 0.000 0.000; O -1.055 1.702 0.626; C -1.880 1.893 1.581; C -2.321 3.322 1.819; O -2.333 0.971 2.309; H -2.988 3.401 2.687; H -2.843 3.691 0.921; H -1.437 3.961 1.968; O 0.921 -1.595 -0.657; O -1.386 -1.244 1.256; O 1.274 0.315 1.849; O 1.353 1.430 -1.096; O -1.493 0.033 -1.748; H -1.214 -0.571 -2.455; H 1.648 -1.409 -1.268; H 2.205 0.077 1.714; H -2.076 -1.672 0.728; H 1.670 2.170 -0.554; H -1.843 -0.490 1.736; H 0.984 -0.237 2.593; H -1.565 0.900 -2.178; H 0.948 1.849 -1.872", "forms_compared_with_outer_waters": {"about": "Each is from its own search, and as DFT left it. Their free energies are by ωB97M-V and the learned potential's vibrations, and are unsure by about 10 kJ/mol. ", "forms": [{"form": "[Fe(C₂H₃O₂)(OH)(H₂O)₄]", "spin": "quintet", "shape": "octahedral", "donors": {"carboxyl O of C₂H₃O₂": 1, "OH": 1, "H₂O": 4}, "free_energy_kJ_per_mol": 0}, {"form": "[Fe(C₂H₃O₂)(OH)(H₂O)₂]", "spin": "quintet", "shape": "square pyramidal", "donors": {"carboxyl O of C₂H₃O₂": 2, "H₂O": 2, "OH": 1}, "free_energy_kJ_per_mol": 13}]}, "its_clusters_with_outer_waters": [{"hydrogen_bonds_given_to_the_outer_waters": 8, "hydrogen_bonds_taken_from_them": 8, "ωB97M-V_charge_on_them_e": -0.13, "B3LYP-D4_bonds_to_the_centre_Å": {"carboxyl O of C₂H₃O₂": [2.137], "OH": [2.008], "H₂O": [2.219, 2.253, 2.257, 2.277]}, "ωB97M-V_chemical_potential_less_that_with_no_outer_waters_kJ_per_mol": -21.0}], "the_first_cluster's_B3LYP-D4_atoms_Å": "Fe 0.000 0.000 0.000; O -1.271 1.479 0.873; C -2.055 1.470 1.875; C -2.937 2.677 2.078; O -2.134 0.493 2.676; H -3.337 2.717 3.099; H -3.780 2.605 1.371; H -2.387 3.599 1.843; O 1.210 -1.391 -0.796; O -0.926 -1.503 1.344; O 1.514 0.498 1.626; O 0.804 1.645 -1.312; O -1.664 -0.132 -1.520; H -1.355 -0.574 -2.352; H 1.635 -1.067 -1.605; H 2.176 -0.230 1.599; H -1.560 -2.093 0.861; H 1.427 2.195 -0.776; H -1.454 -0.916 1.943; H 1.127 0.485 2.544; H -1.870 0.784 -1.781; H 0.028 2.219 -1.525; O 0.911 -2.038 5.050; H 1.796 -2.086 5.442; H 0.991 -2.485 4.165; O 0.969 -3.106 2.556; H 1.780 -2.776 2.111; H 0.252 -2.564 2.147; O 0.348 0.470 4.058; H -0.567 0.408 3.720; H 0.537 -0.411 4.464; O -2.388 5.451 -1.670; H -1.612 6.034 -1.660; H -2.841 5.667 -2.501; O -1.660 2.778 -1.500; H -1.675 2.544 -0.546; H -1.921 3.725 -1.565; O 2.937 -1.803 1.098; H 2.354 -1.709 0.273; H 3.842 -1.959 0.792; O -2.381 -3.211 -0.179; H -2.550 -4.056 0.264; H -1.612 -3.381 -0.782; O 1.666 0.100 -3.394; H 2.150 0.568 -4.089; H 1.410 0.783 -2.728; O -0.186 -3.353 -1.775; H 0.350 -4.158 -1.830; H 0.402 -2.643 -1.345; O 2.394 2.835 0.546; H 2.185 2.016 1.062; H 3.353 2.813 0.407; O -0.652 -1.406 -3.723; H -0.460 -2.219 -3.205; H 0.196 -0.905 -3.720; O -3.603 0.487 4.992; H -3.086 0.514 4.150; H -3.035 0.004 5.610"}], "notes_on_the_results": {"doubts": ["[Fe(C₂H₃O₂)(OH)(H₂O)₄]: In a cluster with outer waters: It has an imaginary wavenumber of 103i cm⁻¹, which was counted as real, so it may not be a minimum."]}, "run_times": ["a search by a learned potential (OrbMol-v2, with a cheap continuum), with single points by B3LYP-D4 in C-PCM water in PySCF, 2 runs (3 to 23 atoms): 18 to 390 s each on 8 vCPUs (AMD EPYC).", "relaxation of the likeliest forms by B3LYP-D4 in C-PCM water, in PySCF, 2 runs (22 to 23 atoms): 2,165 to 2,582 s each on 8 vCPUs (AMD EPYC, Intel Xeon).", "a search by a learned potential (OrbMol-v2, with a cheap continuum), with single points and forces by B3LYP-D4 in C-PCM water in PySCF, 3 runs (22 to 26 atoms): 627 to 732 s each on 8 vCPUs (AMD EPYC).", "relaxation of the likeliest forms by B3LYP-D4 in C-PCM water, in PySCF (26 atoms): 262 s on 16 vCPUs (AMD EPYC).", "relaxation of the likeliest forms by B3LYP-D4 in C-PCM water, in PySCF (3 atoms): 17 s on 4 vCPUs (AMD EPYC).", "vibrations by B3LYP-D4 in C-PCM water, in PySCF (3 atoms): 5 s on 4 vCPUs (AMD EPYC).", "def2-TZVPD single points in PySCF, in four functionals in SMD water, and in ωB97M-V also in C-PCM and a vacuum, 10 runs (3 to 26 atoms): 11 to 1,670 s each on 4 vCPUs (AMD EPYC, Intel Xeon).", "vibrations by B3LYP-D4 in C-PCM water, in PySCF, 5 runs (16 to 23 atoms): 285 to 709 s each on 16 vCPUs (AMD EPYC, Intel Xeon).", "a search of outer waters by a learned potential (OrbMol-v2, with a cheap continuum), 4 runs (52 to 59 atoms): 774 to 1,376 s each on 32 vCPUs (AMD EPYC, Intel Xeon).", "relaxation with outer waters by B3LYP-D4 in C-PCM water, in PySCF, 2 runs (58 to 59 atoms): 1,133 to 1,298 s each on 32 vCPUs (AMD EPYC).", "def2-TZVPD single points in PySCF, in three functionals in SMD water, 3 runs (56 to 59 atoms): 1,074 to 1,405 s each on 32 vCPUs (AMD EPYC, Intel Xeon).", "relaxation with outer waters by B3LYP-D4 in C-PCM water, in PySCF, 2 runs (52 to 56 atoms): 904 to 1,875 s each on 16 vCPUs (AMD EPYC, Intel Xeon).", "vibrations with outer waters by B3LYP-D4 in C-PCM water, in PySCF, 8 runs (58 to 59 atoms): 1,587 to 2,398 s each on 32 vCPUs (AMD EPYC, Intel Xeon).", "def2-TZVPD single points in PySCF, in three functionals in SMD water (52 atoms): 1,472 s on 16 vCPUs (AMD EPYC)."]}